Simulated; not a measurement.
{"formula": "La3InS6", "space_group": "P2_12_12", "property": "elastic stiffness", "method": {"name": "r²SCAN, from the stresses under small strains with the atoms relaxed, at 0 K", "program": "dft", "known_error": "In our tests of r²SCAN on semiconductors and insulators without moments, the bulk modulus was typically 6% from the measured one (167 crystals), and the shear modulus 4%, mostly too high (57)."}, "notes": ["The remaining notes are on the crystal's structure and ground state.", "The gap in r²SCAN is typically 20 to 30% too narrow, by our tests."], "caution": "Some of these results are doubtful; see the notes after them.", "values": {"bulk_modulus_GPa": null, "shear_modulus_GPa": null, "young_modulus_GPa": null, "poisson_ratio": null, "elastically_stable": null, "elastic_constants_GPa": null, "density_g_per_cm3": 4.93}, "measured": ["Measured: density 4.97 g/cm³ (La3InS6 type, directly measured density)."], "structure": {"cell": {"a": 14.012, "b": 17.003, "c": 4.09}, "sites": [["La", "4c", 0.0355, 0.2203, 0.2474], ["La", "4c", 0.1914, 0.6421, 0.2463], ["La", "4c", 0.2486, 0.3899, 0.2427], ["In", "2a", 0, 0, 0.9244], ["In", "2b", 0, 0.5, 0.7462], ["S", "4c", 0.0193, 0.3984, 0.2461], ["S", "4c", 0.103, 0.912, 0.2628], ["S", "4c", 0.1058, 0.1068, 0.7489], ["S", "4c", 0.114, 0.7432, 0.7476], ["S", "4c", 0.1767, 0.2823, 0.7447], ["S", "4c", 0.1861, 0.5168, 0.7459]], "relaxed_in": "r²SCAN", "starting_structure": "a measured one from the Crystallography Open Database"}, "ground_state": {"method": "r²SCAN", "program": "dft", "energy_above_hull_meV_per_atom": 0, "magnetic_order": "none"}, "notes_on_the_results": {"notes": ["A strain of about 1% moves atoms by up to 0.68 Å, too far for the stresses to be taken as linear in it, so there are no reliable elastic constants. The crystal is very soft along that motion, or unstable. Atoms of the site In1, counting that element's sites in the structure's order, move furthest, one of them roughly along c, under the strain ε₃ = −1%, ε₆ = +1.5% (x along a and y in the plane of a and b).", "A linear fit to the stresses all the same gives, in GPa, C₁₁ = 113, C₁₂ = 50.8, C₁₃ = 44.3, C₂₂ = 108, C₂₃ = 28.1, C₃₃ = 82.2, C₄₄ = 34.3, C₅₅ = 34.1, C₆₆ = 23.2 (atoms relaxed under strains of about 1%, x along a and y in the plane of a and b). Hill's mean of those gives a bulk modulus of 59.6 GPa and a shear modulus of 29.8 GPa. These numbers may be far off, and don't count as results."]}, "run_times": {"this_property": ["r²SCAN relaxation in a fixed cell for the elastic constants, 6 runs (40 atoms, 24 k-points): from 90 s (5 steps) to 3.1 min (8 steps) on 16 vCPUs (AMD EPYC), summing to 12 min."]}}